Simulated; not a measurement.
{"material": "amorphous SiO₂/largely crystalline HfO₂ with an oxide layer of 50% Sr and 50% Ti", "family": "dipole layers between amorphous silica and largely crystalline hafnia", "design": {"dopant": "Sr", "codopant": "Ti", "share": 50}, "added_cations_1e14_per_cm2": {"Sr": 3.63, "Ti": 3.63}, "method": "Learned potentials made this structure. NEP89 quenched the two films, and PET-MAD relaxed them, and then, with every mass set to 25 u, melted the middle of the stack at 5000 K, held it at 3200 K for 4.5 ps, cooled it to 1400 K in 9 ps and then to 100 K, and relaxed it. r²SCAN at 500 eV (PAW, Γ point, dipole correction) then relaxed it for up to 12 steps, towards 0.12 eV/Å. Atoms tagged 0 stayed where the potentials put them, and those tagged 2 moved as one body. The undoped stacks' and crystalline oxides' values were calculated beforehand in the DFT code, with the same PAW files. A threshold shift is the vacuum step of a blank, which is the same stack with a layer of HfO₂, less this stack's.", "check_against_measurements": "This method missed its check: for six elements, differences between mean shifts were 0.32 V off, where 0.25 was allowed and predicting no change gives 0.44. That supports a large change's direction, and not its size. The other quantities are unchecked. Measured with Sr alone, in other stacks: the most negative of five caps of unknown dose (Kirsch et al., Applied Physics Letters, 2008), whose shifts were 0.25 to 0.6 V in size (Sivasubramani et al., VLSI Symposium 2007). Measured with Ti alone, in other stacks: about +0.25 V for 1 nm of its oxide (Maeng et al., Applied Physics Letters 96, 082905, 2010).", "limits": "There is no silicon channel, gate metal or fixed charge, and the layer was put at the interface by hand. The potentials have no explicit long-range electrostatics. PET-MAD's energies favour large dipoles more than r²SCAN's do, so it probably exaggerates differences between layers. The slab's free faces can set its gap. The melt's height is fixed by an assumed volume for each oxide, which the added thickness mostly repeats.", "note": "This is one small glass. Its step scatters from glass to glass by 0.6 to 1.2 V, depending on the layer, so only the mean of many is a prediction. A state's shares are as the DFT code divides it among the atoms, and another division would give other shares.", "zero_of_the_shifts": "The blank only adds HfO₂ to HfO₂, which should shift nothing, yet its vacuum step lies 0.26 ± 0.05 V from that of the stack with no layer, for an unknown cause. So the zero of these shifts is unsure by about that much, and those from the blank were mostly more negative than the measured ones.", "threshold_shift_of_all_cells_V": {"mean": -0.597, "standard_error": 0.075, "cells": 128, "mean_from_the_stack_with_no_layer": -0.332}, "r2SCAN": {"vacuum_step_hafnia_less_silica_eV": 0.344, "slab_gap_eV": 2.884, "highest_filled_state_shares": {"Si": 0.0, "O": 0.94, "Hf": 0.05, "Sr": 0.0, "Ti": 0.0}, "lowest_empty_state_shares": {"Si": 0.01, "O": 0.18, "Hf": 0.01, "Sr": 0.0, "Ti": 0.8}, "threshold_shift_V": -2.426, "largest_force_left_eV_per_angstrom": 0.084, "dopants": {"Sr": {"effective_coordination_number": 5.5, "oxygen_bond_angstrom": 2.541, "share_of_its_oxygens_on_Si": 0.52, "share_of_its_oxygens_on_Hf": 0.48}, "Ti": {"effective_coordination_number": 4.29, "oxygen_bond_angstrom": 1.871, "share_of_its_oxygens_on_Si": 0.41, "share_of_its_oxygens_on_Hf": 0.59}}, "Si_O_Si_bridges": 42, "oxygens_on_one_Si": 12, "O_O_bonds": 0}, "structure_from_the_learned_potentials": {"cell_angstrom": [10.5, 10.5, 29.0], "elements": "Si Si Si O O Si O Si O O O O O Si O Si O Si O O O Si O O Si O O O O O Si Si Si O Si Si O Si O O O O Si O Si O O O O O Si Si O O O Si Si O O O Si O O Si O O O O O O O O Hf O O O Hf O O O O O O O O O O O Hf Hf O O O O Hf O Hf Hf Hf Hf Hf O O O O Hf O Hf O Hf Hf O O O O Hf O O Hf O Hf Hf Hf O O Hf Hf O Hf Hf O O O O Hf O O O O O O O O O O O O O O Sr Ti O O O Ti O O Sr Ti Sr O Sr O Ti", "tags": "10000010011110101010001000001111110011000001101000111111111011110110100012221221221222211111122111212121121212221121112221122111221221211122122111111111111111111111", "positions_angstrom": [[4.534, 1.564, 13.98], [4.351, 6.326, 8.856], [2.448, 8.462, 8.007], [2.838, 4.144, 6.167], [7.627, 9.33, 5.309], [5.653, 1.527, 7.756], [5.109, 0.883, 9.103], [7.677, 0.293, 6.003], [6.146, 0.677, 6.437], [1.103, 1.26, 12.215], [7.863, 6.271, 10.045], [3.998, 6.035, 10.363], [3.921, 5.329, 13.552], [7.079, 5.138, 6.109], [7.154, 9.301, 10.436], [1.261, 4.443, 6.417], [1.128, 3.263, 10.286], [0.442, 7.311, 6.357], [4.524, 9.623, 10.848], [1.574, 8.473, 6.623], [0.241, 3.421, 5.615], [9.214, 2.897, 5.932], [5.527, 2.5, 12.983], [8.537, 1.519, 5.273], [8.112, 7.9, 5.939], [5.745, 7.101, 8.697], [7.882, 7.853, 7.56], [10.353, 6.924, 7.808], [9.262, 4.116, 9.872], [9.526, 6.786, 17.566], [0.143, 7.457, 9.338], [10.272, 5.699, 13.538], [8.407, 4.998, 10.961], [0.464, 6.021, 10.077], [7.291, 6.694, 8.549], [4.309, 4.074, 6.845], [5.69, 8.022, 12.522], [8.707, 9.837, 10.44], [3.362, 9.729, 8.355], [4.557, 2.524, 7.158], [8.149, 4.062, 5.548], [8.451, 0.153, 7.421], [8.473, 1.536, 8.29], [9.581, 8.544, 9.923], [3.859, 0.076, 9.704], [7.405, 5.312, 7.701], [1.512, 8.326, 9.328], [3.285, 7.091, 7.921], [7.002, 2.208, 8.359], [9.685, 7.836, 5.505], [6.007, 9.304, 11.643], [6.987, 3.284, 13.11], [7.119, 4.17, 11.638], [2.781, 3.294, 12.2], [8.12, 2.131, 12.953], [8.112, 0.494, 13.03], [1.994, 0.183, 13.065], [8.915, 0.809, 9.697], [0.853, 6.86, 13.196], [4.376, 4.826, 8.28], [1.942, 2.273, 11.272], [3.621, 2.645, 14.791], [1.841, 9.188, 12.496], [0.335, 4.451, 9.529], [0.984, 4.418, 8.036], [2.88, 1.272, 10.284], [3.53, 0.711, 13.013], [9.368, 2.627, 7.53], [8.53, 0.076, 14.53], [7.318, 6.586, 5.375], [1.026, 5.926, 5.779], [5.529, 4.662, 5.92], [6.287, 9.779, 19.54], [3.792, 6.451, 21.905], [6.28, 1.205, 23.664], [3.793, 9.95, 21.907], [8.855, 1.584, 18.593], [6.322, 6.451, 21.707], [1.075, 6.447, 21.728], [7.711, 5.443, 19.549], [6.279, 4.702, 23.661], [3.48, 1.197, 23.725], [10.281, 2.966, 18.151], [8.72, 8.199, 23.727], [1.034, 4.698, 23.684], [6.28, 8.207, 23.657], [9.049, 2.944, 21.913], [8.7, 0.192, 17.172], [1.049, 9.928, 19.55], [6.886, 0.044, 16.021], [6.463, 5.722, 17.015], [10.345, 4.794, 20.12], [7.506, 0.817, 19.766], [6.322, 9.958, 21.703], [2.331, 6.448, 23.308], [3.016, 7.838, 14.696], [6.16, 6.417, 18.953], [10.345, 0.1, 15.904], [10.167, 1.196, 22.208], [1.222, 2.931, 19.554], [7.572, 9.949, 23.292], [9.176, 4.259, 16.23], [1.076, 9.949, 21.727], [0.319, 1.956, 15.492], [7.492, 3.081, 18.382], [2.331, 2.946, 23.307], [5.162, 0.487, 15.0], [10.164, 4.696, 22.21], [2.14, 2.982, 17.652], [7.572, 6.449, 23.294], [2.331, 9.948, 23.308], [9.049, 9.947, 21.911], [4.842, 7.957, 20.039], [2.22, 8.34, 19.295], [6.324, 2.947, 21.705], [0.537, 3.648, 16.304], [6.936, 4.286, 14.35], [7.05, 2.008, 16.017], [7.572, 2.945, 23.294], [3.48, 8.198, 23.724], [4.911, 4.7, 22.188], [7.307, 3.936, 16.4], [9.371, 6.453, 19.517], [1.076, 2.942, 21.725], [3.795, 2.949, 21.909], [3.105, 6.724, 19.788], [5.927, 2.917, 19.59], [7.418, 8.396, 15.826], [4.91, 8.202, 22.186], [4.912, 1.2, 22.188], [2.484, 4.744, 15.991], [1.035, 8.2, 23.685], [8.718, 4.695, 23.725], [6.59, 0.015, 12.604], [10.165, 8.198, 22.21], [2.41, 4.766, 19.346], [10.224, 1.196, 20.059], [10.149, 8.294, 20.108], [1.036, 1.2, 23.685], [8.722, 1.195, 23.726], [10.439, 8.522, 15.502], [9.05, 6.448, 21.915], [3.478, 4.7, 23.723], [5.75, 10.2, 17.662], [7.294, 8.1, 19.137], [9.369, 5.316, 12.215], [0.84, 10.362, 17.593], [4.047, 6.246, 18.09], [2.198, 1.129, 19.597], [3.347, 7.379, 12.088], [1.45, 8.32, 14.247], [9.186, 6.313, 14.581], [1.487, 10.346, 14.58], [9.089, 10.221, 11.977], [8.972, 7.451, 15.988], [4.775, 3.271, 17.857], [5.129, 4.765, 20.08], [5.484, 6.913, 14.889], [2.769, 4.186, 14.097], [3.567, 0.998, 17.505], [0.705, 4.466, 14.131], [4.714, 3.818, 10.865], [4.994, 1.192, 20.009], [3.375, 4.442, 17.691]]}, "structure_after_r2SCAN": {"cell_angstrom": [10.5, 10.5, 29.0], "elements": "Si Si Si O O Si O Si O O O O O Si O Si O Si O O O Si O O Si O O O O O Si Si Si O Si Si O Si O O O O Si O Si O O O O O Si Si O O O Si Si O O O Si O O Si O O O O O O O O Hf O O O Hf O O O O O O O O O O O Hf Hf O O O O Hf O Hf Hf Hf Hf Hf O O O O Hf O Hf O Hf Hf O O O O Hf O O Hf O Hf Hf Hf O O Hf Hf O Hf Hf O O O O Hf O O O O O O O O O O O O O O Sr Ti O O O Ti O O Sr Ti Sr O Sr O Ti", "tags": "10000010011110101010001000001111110011000001101000111111111011110110100012221221221222211111122111212121121212221121112221122111221221211122122111111111111111111111", "positions_angstrom": [[4.459, 1.636, 13.865], [4.351, 6.326, 8.856], [2.448, 8.462, 8.007], [2.838, 4.144, 6.167], [7.627, 9.33, 5.309], [5.653, 1.527, 7.756], [5.096, 0.889, 9.091], [7.677, 0.293, 6.003], [6.146, 0.677, 6.437], [1.013, 1.296, 12.137], [7.871, 6.315, 10.028], [3.959, 6.076, 10.352], [3.878, 5.378, 13.384], [7.079, 5.138, 6.109], [7.146, 9.305, 10.364], [1.261, 4.443, 6.417], [1.033, 3.231, 10.221], [0.442, 7.311, 6.357], [4.506, 9.643, 10.815], [1.574, 8.473, 6.623], [0.241, 3.421, 5.615], [9.214, 2.897, 5.932], [5.476, 2.529, 12.866], [8.537, 1.519, 5.273], [8.112, 7.9, 5.939], [5.745, 7.101, 8.697], [7.882, 7.853, 7.56], [10.353, 6.924, 7.808], [9.204, 4.138, 9.784], [9.453, 6.897, 17.388], [0.142, 7.454, 9.341], [10.199, 5.788, 13.428], [8.361, 5.0, 10.896], [0.448, 6.013, 10.064], [7.291, 6.694, 8.549], [4.309, 4.074, 6.845], [5.686, 8.033, 12.441], [8.7, 9.836, 10.411], [3.362, 9.729, 8.355], [4.557, 2.524, 7.158], [8.149, 4.062, 5.548], [8.451, 0.153, 7.421], [8.473, 1.536, 8.29], [9.583, 8.551, 9.899], [3.833, 0.101, 9.687], [7.405, 5.312, 7.701], [1.517, 8.313, 9.326], [3.285, 7.091, 7.921], [7.002, 2.208, 8.359], [9.685, 7.836, 5.505], [5.999, 9.319, 11.573], [6.937, 3.312, 12.998], [7.062, 4.177, 11.518], [2.687, 3.334, 12.12], [8.08, 2.174, 12.828], [8.068, 0.541, 12.939], [1.927, 0.24, 12.98], [8.929, 0.816, 9.683], [0.769, 6.949, 13.055], [4.376, 4.826, 8.28], [1.878, 2.286, 11.208], [3.562, 2.725, 14.674], [1.767, 9.256, 12.393], [0.286, 4.457, 9.502], [0.984, 4.418, 8.036], [2.833, 1.288, 10.222], [3.453, 0.782, 12.897], [9.368, 2.627, 7.53], [8.46, 0.157, 14.441], [7.318, 6.586, 5.375], [1.026, 5.926, 5.779], [5.529, 4.662, 5.92], [6.146, 9.937, 19.378], [3.634, 6.621, 21.711], [6.122, 1.375, 23.47], [3.634, 10.121, 21.713], [8.707, 1.749, 18.411], [6.164, 6.622, 21.514], [0.917, 6.617, 21.535], [7.596, 5.633, 19.378], [6.121, 4.873, 23.468], [3.322, 1.368, 23.531], [10.168, 3.08, 17.953], [8.561, 8.369, 23.534], [0.876, 4.868, 23.491], [6.122, 8.378, 23.464], [8.891, 3.114, 21.719], [8.623, 0.289, 17.056], [0.905, 10.075, 19.39], [6.797, 0.14, 15.917], [6.375, 5.848, 16.839], [10.215, 4.942, 19.915], [7.298, 1.05, 19.56], [6.163, 10.128, 21.51], [2.173, 6.619, 23.114], [2.906, 7.906, 14.598], [6.044, 6.581, 18.785], [10.262, 0.21, 15.777], [10.009, 1.366, 22.014], [1.084, 3.099, 19.384], [7.414, 10.12, 23.098], [9.085, 4.371, 16.041], [0.918, 10.12, 21.533], [0.244, 2.056, 15.312], [7.396, 3.289, 18.22], [2.173, 3.117, 23.114], [5.102, 0.546, 14.846], [10.006, 4.866, 22.016], [2.03, 3.14, 17.486], [7.414, 6.619, 23.101], [2.173, 10.119, 23.115], [8.891, 10.117, 21.717], [4.712, 8.128, 19.843], [2.085, 8.491, 19.145], [6.166, 3.118, 21.511], [0.442, 3.744, 16.133], [6.858, 4.354, 14.193], [6.985, 2.107, 15.907], [7.414, 3.116, 23.1], [3.321, 8.369, 23.53], [4.752, 4.871, 21.995], [7.223, 4.063, 16.255], [9.264, 6.608, 19.347], [0.918, 3.113, 21.532], [3.637, 3.12, 21.715], [2.986, 6.877, 19.601], [5.814, 3.048, 19.409], [7.303, 8.507, 15.686], [4.752, 8.372, 21.992], [4.754, 1.371, 21.994], [2.42, 4.87, 15.811], [0.877, 8.37, 23.491], [8.56, 4.866, 23.532], [6.559, 0.055, 12.498], [10.007, 8.369, 22.016], [2.298, 4.917, 19.18], [10.052, 1.346, 19.867], [9.999, 8.477, 19.911], [0.878, 1.37, 23.491], [8.564, 1.365, 23.533], [10.328, 8.634, 15.353], [8.891, 6.618, 21.722], [3.32, 4.87, 23.529], [5.601, 10.329, 17.498], [7.16, 8.281, 18.933], [9.321, 5.307, 12.133], [0.802, 10.49, 17.415], [3.93, 6.398, 17.896], [2.037, 1.294, 19.44], [3.31, 7.469, 12.041], [1.342, 8.399, 14.141], [9.087, 6.432, 14.418], [1.444, 10.42, 14.493], [9.066, 10.221, 11.944], [8.862, 7.564, 15.836], [4.674, 3.405, 17.67], [5.005, 4.92, 19.876], [5.403, 6.988, 14.806], [2.704, 4.278, 13.995], [3.41, 1.116, 17.369], [0.634, 4.565, 14.009], [4.632, 3.893, 10.896], [4.818, 1.358, 19.816], [3.286, 4.583, 17.543]]}, "run_times": ["melt and quench of 2 cells with the learned potential PET-MAD, 64 runs (164 atoms): 2,207 to 5,026 s each on 4 vCPUs (AMD EPYC, Intel Xeon).", "r²SCAN relaxation, 128 runs (164 atoms): 118 to 1,129 s each on 16 vCPUs (AMD EPYC, Intel Xeon).", "HSE06 single point, 4 runs (164 atoms): 443 to 894 s each on 16 vCPUs (AMD EPYC, Intel Xeon)."]}